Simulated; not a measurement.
{"formula": "YMnC2", "space_group": "Amm2", "property": "Bader charges", "method": {"name": "r²SCAN, with Bader's analysis of the density", "program": "our DFT code", "known_error": "In our tests on over 100 crystals, our DFT code's and VASP's mean charges of an element differed by 0.01 e in the median, and by about 0.3 e at most, in perchlorates, where our DFT code's match a calculation with all the electrons."}, "notes": ["A Bader charge is not an oxidation state: in a salt it's usually smaller, and in an alloy it also counts how the atoms share the space.", "Our own script averages the atoms' charges, and gives any maximum of the density on a bond between two like atoms of a non-metal or metalloid to those atoms.", "Electrons between the atoms, as in an electride, count as an atom's unless the density has a maximum there.", "The remaining notes are on the crystal's structure and ground state.", "r²SCAN can give a metal moments that are too large, or that the real one lacks, and can choose the wrong order."], "caution": "The crystal's structure or ground state is in some doubt; see the notes after the results.", "values": {"mean_charges_e": {"Y": 1.82, "Mn": 0.56, "C": -1.19}, "mean_basin_volumes_Å3": {"Y": 13.8, "Mn": 13.0, "C": 12.1}}, "structure": {"cell": {"a": 3.623, "b": 4.636, "c": 6.084}, "sites": [["Y", "2a", 0, 0, 0], ["Mn", "2b", 0.5, 0, 0.4034], ["C", "4e", 0.5, 0.1524, 0.7138]], "relaxed_in": "r²SCAN", "starting_structure": "a calculated one from the Open Quantum Materials Database"}, "ground_state": {"method": "r²SCAN", "program": "our DFT code", "energy_above_hull_meV_per_atom": 0, "magnetic_order": "ferromagnetic"}, "notes_on_the_results": {"notes": ["The remaining notes are on the crystal's structure and ground state.", "Learned potentials relaxed some other structures of this formula and put them higher, and DFT didn't calculate them, so one may still be lower."]}, "run_times": {"this_property": ["Our DFT code, r²SCAN single point with Bader charges (4 atoms, 4,320 k-points, spin-polarised): 49 s on 16 vCPUs (AMD EPYC)."]}}